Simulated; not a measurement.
{"formula": "Mg2FePt9", "space_group": "P4/mmm", "property": "magnetic ground state among collinear orders", "method": {"name": "r²SCAN", "program": "dft", "known_error": "On metals of V to Ni other than oxides and halides in our tests, it told rightly whether a magnet has a net moment or is an antiferromagnet in 82 of 96, made strong magnets' net moments 14% too large on average, and gave moments to 13 of 22 that have no magnetic order. Its competing phases and elements may have used any of our builds. Put on one zero, their energies agreed within 0.13 meV per atom in nine of ten, but about one magnetic run in fifty ended in another state."}, "notes": ["The moments are spins alone, and a site's is that within a sphere whose radius is about 0.4 of its atom's shortest bond.", "A label such as Pt1 counts that element's sites, in the structure's order.", "The values with spin–orbit coupling rest on a further run, with no atom moved and the spins started along c. All the others leave it out.", "r²SCAN puts the magnetic metals Cr, Fe and Co too low in energy beside many of their compounds, so one that has been made can seem unstable, most of all where that element is among its competing phases.", "Plain r²SCAN's moments in the antiferromagnetic metals that we tested were about right where the measured ones are large, but 1 to 2 μB too high where those are about 2 μB or less. Plain r²SCAN also gives moments, small or large, to many metals that have no magnetic order."], "caution": "Some of these results are doubtful; see the notes after them.", "structure": {"cell": {"a": 3.916, "c": 11.725}, "sites": [["Mg", "2g", 0, 0, 0.3327], ["Fe", "1a", 0, 0, 0], ["Pt", "1c", 0.5, 0.5, 0], ["Pt", "2e", 0, 0.5, 0.5], ["Pt", "2h", 0.5, 0.5, 0.3318], ["Pt", "4i", 0, 0.5, 0.162]], "relaxed_in": "r²SCAN", "starting_structure": "a calculated one from the Alexandria database"}, "values": {"magnetic_order": "antiferromagnetic", "kind_of_order_is_decided_in_this_method": true, "net_moment_μB_per_formula_unit": 0.0, "site_moments_μB": {"Fe": [3.55, -3.55], "Pt1": [0.28, -0.28], "Pt3": [0.07, -0.07], "Pt4": [0.23, -0.23]}, "with_spin_orbit": {"sizes_of_spin_moments_μB": {"Fe": 3.53, "Pt": {"from": 0.0, "to": 0.26}}}, "without_it_on_the_same_k_points": {"sizes_of_spin_moments_μB": {"Fe": 3.55, "Pt": {"from": 0.0, "to": 0.27}}}, "list_of_orders": [{"order": "parallel spins", "energy_meV_per_magnetic_atom": 0}, {"order": "the ground state's order (spins opposed in none of the Fe–Fe pairs at 3.92 Å and all at 11.72 Å)", "energy_meV_per_magnetic_atom": 5.3}, {"order": "spins opposed in half of the Fe–Fe pairs at 3.92 Å and none at 11.72 Å", "energy_meV_per_magnetic_atom": 27}, {"order": "spins opposed in half of the Fe–Fe pairs at 3.92 Å and all at 11.72 Å", "energy_meV_per_magnetic_atom": 32}, {"order": "spins opposed in all of the Fe–Fe pairs at 3.92 Å and none at 11.72 Å", "energy_meV_per_magnetic_atom": 34}]}, "ground_state": {"method": "r²SCAN", "program": "dft", "energy_above_hull_meV_per_atom": 1}, "notes_on_the_results": {"notes": ["By their coarse meshes of k-points, the list's energies can be several meV off.", "Spins are parallel out to 11.08 Å, and opposed in all of the Fe–Fe pairs at 11.72 Å and in none at 11.75 Å. The spins form alternating (001) layers, 11.7 Å apart.", "This is the lowest state found from eight collinear starts. The list's distances and energies, per Fe, are from rougher runs with fewer k-points, on the structure relaxed from parallel spins. With the full k-points, and relaxed only where that promised a gain, this state lies 4.7 meV per Fe below parallel spins. Relaxing this order promised next to no gain, so its structure is the one to which the parallel start relaxed. The list leaves out further states, from +40 up."]}}